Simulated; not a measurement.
{"formula": "Ca7H12At2", "space_group": "P-6", "property": "refractive index and optical absorption", "method": {"name": "r²SCAN with spin–orbit coupling, by independent particles, with the shift that would give HSE06's gap without the coupling, and without excitons, local fields or phonons", "program": "dft", "known_error": "In our tests it missed 15 measured gaps of compounds of Tl, Pb or Bi by 0.4 eV on average, mostly too low, and eight refractive indices were 4% too high."}, "notes": ["Each transition is smeared by 0.1 eV, which limits how well an onset is placed.", "The onsets rest on HSE06's gap, which is too narrow in such halides, and leave out excitons, which lower a real edge and so take back part of that error. In our tests on five, that gap lay from 1.5 eV under the measured edge of absorption to 0.3 above it.", "The remaining notes are on the crystal's structure and ground state.", "Nearly all the compounds of At from which the hull is built are copies of like elements' compounds, so a missing competing phase is likelier than usual.", "Spin–orbit coupling, left out unless a result names it, is strong in At. In our r²SCAN tests it raised four astatides' formation energies by 0.2 eV per At atom, lowered KAtF₄'s by as much, and narrowed the astatides' gaps by up to 0.9 eV.", "The gap in r²SCAN is typically 20 to 30% too narrow, by our tests.", "With spin–orbit coupling a gap in r²SCAN is usually too narrow, so it needn't be nearer the real one than the gap without."], "values": {"refractive_index_at_long_wavelengths": 2.14, "electronic_permittivity": 4.59, "refractive_index_at_589_nm": 2.24, "refractive_index_at_589_nm_by_polarisation": {"across c": 2.26, "along c": 2.21}, "birefringence_at_long_wavelengths": 0.03, "birefringence_at_589_nm": 0.046, "abbe_number": 16, "onset_of_direct_absorption_at_1_per_μm_eV": 3.98, "onset_above_band_gap_eV": 0.64, "onset_of_direct_absorption_at_10_per_μm_eV": 4.27, "direct_absorption_at_589_nm_per_μm": 0, "efficiency_of_an_ideal_solar_cell_0.5_μm_thick_by_direct_absorption_percent": 0.0}, "structure": {"cell": {"a": 9.732, "c": 3.867}, "sites": [["Ca", "1a", 0, 0, 0], ["Ca", "3j", 0.3945, 0.077, 0], ["Ca", "3k", 0.0889, 0.7167, 0.5], ["H", "3j", 0.1214, 0.2661, 0], ["H", "3j", 0.4165, 0.3599, 0], ["H", "3k", 0.0482, 0.4334, 0.5], ["H", "3k", 0.2059, 0.1033, 0.5], ["At", "1c", "1/3", "2/3", 0], ["At", "1f", "2/3", "1/3", 0.5]], "relaxed_in": "r²SCAN", "starting_structure": "a guess, made by putting other elements into another crystal's structure, with its cell estimated from like compounds, by learned potentials and a fit to DFT's volumes"}, "ground_state": {"method": "r²SCAN", "program": "dft", "energy_above_hull_meV_per_atom": 69, "magnetic_order": "none"}, "notes_on_the_results": {"notes": ["Every transition is moved up by 0.57 eV, which without the coupling would make the least direct gap 4.31 eV, as in HSE06. The coupling narrows r²SCAN's least direct gap by 0.42 eV, to 3.33 eV, which the shift makes 3.89 eV. It narrows r²SCAN's band gap by 0.42 eV, and the same change turns the 3.76 eV in HSE06 into 3.35 eV.", "The polarisations' onsets lie close together: their spread, from where one reaches 1 per μm to where all do, is 0.05 eV.", "Up to 11 eV, the mean ε₂, smoothed by 0.1 eV, has a peak of 9.4 at 5.6 eV.", "Without the coupling, by the same functional and shift, absorption would reach 1 per μm at 4.36 eV, which is 0.60 eV above its band gap of 3.76 eV; the spread between polarisations would be 0.19 eV; the index at 589 nm would be 2.22; the Abbe number would be 17.4; a film's efficiency would be 0.0%."]}, "run_times": {"this_property": ["r²SCAN single point (21 atoms, 54 k-points): 23 s on 4 vCPUs (Intel Xeon).", "HSE06 single point with band energies (21 atoms, 20 k-points, bands at 5 k-points): 61 s on 16 vCPUs (Intel Xeon).", "r²SCAN+SOC single point with band energies (21 atoms, 54 k-points, with a search for the band edges over many further k-points): 5.3 min on 16 vCPUs (Intel Xeon).", "r²SCAN+SOC single point with independent-particle optics (21 atoms, 63 k-points, 4,032-point k-mesh for the optics, 204 empty bands): 58 min on 32 vCPUs (Intel Xeon).", "r²SCAN single point with independent-particle optics (21 atoms, 63 k-points, 4,032-point k-mesh for the optics, 102 empty bands): 6.5 min on 16 vCPUs (Intel Xeon).", "r²SCAN single point with independent-particle optics (21 atoms, 63 k-points, 102 empty bands, k·p interpolation between the k-points): 16 min on 4 vCPUs (Intel Xeon).", "Together these used 35 vCPU-hours."]}}